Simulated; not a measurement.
{"formula": "CaLaCrTiO6", "space_group": "Pc", "property": "infrared spectrum", "method": {"name": "r²SCAN+U (U = 1 eV on Cr and 1.4 eV on Ti), from the harmonic vibrations at Γ and the Born charges, with those charges from Berry phases, and with the electronic permittivity in HSE06", "program": "dft", "known_error": "In our tests of r²SCAN on 200 measured infrared and Raman lines of 41 crystals, half of the frequencies were within 1.6% and nine in ten within 7%, soft ones worst, but no intensity was compared with a measurement; none of those tests was on a magnet."}, "notes": ["In our tests HSE06's electronic permittivity was 5% below the measured one in MnO, and 7 to 25% below PBEsol+U's in four oxides.", "By symmetry, the optical modes are 28A′ + 29A″, seen in both Raman and infrared spectra.", "Only a few kinds of bond are examined in naming a mode's motion, so it may also stretch others.", "The lines are at their harmonic, transverse frequencies. Stability away from Γ wasn't calculated. Intensities are areas, averaged over directions and for a mole of the formula as it's written. A relative one has the largest as 100. Brackets give the direction of the field that is absorbed. Only the main shares of the kinetic energy are given.", "The remaining notes are on the crystal's structure and ground state.", "In our tests on oxides, the gap in r²SCAN with a U missed measured ones by 0.5 eV on average, and was about as often too wide as too narrow.", "r²SCAN+U can choose the wrong magnetic order, or give one to a crystal that really has none."], "values": {"infrared_active_lines": 57, "strongest_line_cm-1": 349, "its_intensity_km_per_mol": 1602, "total_intensity_km_per_mol": 13570, "highest_polar_longitudinal_frequency_cm-1": 766, "lines": [{"frequency_cm-1": 93, "symmetry": "A′ (⊥ b)", "relative_intensity": 0, "raman_active": true, "kinetic_energy": "La 87%"}, {"frequency_cm-1": 105, "symmetry": "A″ (∥ b)", "relative_intensity": 0, "raman_active": true, "kinetic_energy": "La 88%"}, {"frequency_cm-1": 106, "symmetry": "A″ (∥ b)", "relative_intensity": 0, "raman_active": true, "kinetic_energy": "La 65%, Ca 19%"}, {"frequency_cm-1": 134, "symmetry": "A′ (⊥ b)", "relative_intensity": 0, "raman_active": true, "kinetic_energy": "O 68%, Ca 18%"}, {"frequency_cm-1": 154, "symmetry": "A″ (∥ b)", "relative_intensity": 15, "raman_active": true, "kinetic_energy": "O 49%, La 39%"}, {"frequency_cm-1": 157, "symmetry": "A′ (⊥ b)", "relative_intensity": 3, "raman_active": true, "kinetic_energy": "Ca 72%"}, {"frequency_cm-1": 160, "symmetry": "A″ (∥ b)", "relative_intensity": 3, "raman_active": true, "kinetic_energy": "O 70%"}, {"frequency_cm-1": 162, "symmetry": "A′ (⊥ b)", "relative_intensity": 16, "raman_active": true, "kinetic_energy": "La 55%, O 19%"}, {"frequency_cm-1": 166, "symmetry": "A″ (∥ b)", "relative_intensity": 0, "raman_active": true, "kinetic_energy": "O 48%, Ca 38%"}, {"frequency_cm-1": 171, "symmetry": "A′ (⊥ b)", "relative_intensity": 17, "raman_active": true, "kinetic_energy": "Ca 44%, O 37%"}, {"frequency_cm-1": 173, "symmetry": "A″ (∥ b)", "relative_intensity": 5, "raman_active": true, "kinetic_energy": "O 49%, Ca 38%"}, {"frequency_cm-1": 174, "symmetry": "A′ (⊥ b)", "relative_intensity": 29, "raman_active": true, "kinetic_energy": "La 48%, O 33%"}, {"frequency_cm-1": 185, "symmetry": "A″ (∥ b)", "relative_intensity": 0, "raman_active": true, "kinetic_energy": "O 40%, Cr 30%"}, {"frequency_cm-1": 196, "symmetry": "A′ (⊥ b)", "relative_intensity": 9, "raman_active": true, "kinetic_energy": "Ca 34%, Cr 29%, O 20%"}, {"frequency_cm-1": 202, "symmetry": "A″ (∥ b)", "relative_intensity": 20, "raman_active": true, "kinetic_energy": "Ca 78%"}, {"frequency_cm-1": 216, "symmetry": "A″ (∥ b)", "relative_intensity": 4, "raman_active": true, "kinetic_energy": "Ca 67%, O 16%"}, {"frequency_cm-1": 227, "symmetry": "A′ (⊥ b)", "relative_intensity": 10, "raman_active": true, "kinetic_energy": "Ca 68%, O 26%"}, {"frequency_cm-1": 241, "symmetry": "A″ (∥ b)", "relative_intensity": 1, "raman_active": true, "kinetic_energy": "Ti 54%, Cr 28%, O 18%"}, {"frequency_cm-1": 267, "symmetry": "A″ (∥ b)", "relative_intensity": 2, "raman_active": true, "kinetic_energy": "O 56%, Cr 40%"}, {"frequency_cm-1": 267, "symmetry": "A′ (⊥ b)", "relative_intensity": 5, "raman_active": true, "kinetic_energy": "O 82%"}, {"frequency_cm-1": 277, "symmetry": "A′ (⊥ b)", "relative_intensity": 4, "raman_active": true, "kinetic_energy": "O 87%"}, {"frequency_cm-1": 287, "symmetry": "A″ (∥ b)", "relative_intensity": 14, "raman_active": true, "kinetic_energy": "O 79%"}, {"frequency_cm-1": 296, "symmetry": "A″ (∥ b)", "relative_intensity": 10, "raman_active": true, "kinetic_energy": "O 70%, Ti 21%"}, {"frequency_cm-1": 300, "symmetry": "A′ (⊥ b)", "relative_intensity": 0, "raman_active": true, "kinetic_energy": "O 93%"}, {"frequency_cm-1": 309, "symmetry": "A′ (⊥ b)", "relative_intensity": 63, "raman_active": true, "kinetic_energy": "O 63%, Ti 21%"}, {"frequency_cm-1": 327, "symmetry": "A′ (⊥ b)", "relative_intensity": 50, "raman_active": true, "kinetic_energy": "O 51%, Ti 25%, Cr 19%"}, {"frequency_cm-1": 331, "symmetry": "A″ (∥ b)", "relative_intensity": 15, "raman_active": true, "kinetic_energy": "O 65%"}, {"frequency_cm-1": 335, "symmetry": "A′ (⊥ b)", "relative_intensity": 61, "raman_active": true, "kinetic_energy": "O 76%, Ti 18%"}, {"frequency_cm-1": 337, "symmetry": "A″ (∥ b)", "relative_intensity": 65, "raman_active": true, "kinetic_energy": "O 67%, Ti 20%"}, {"frequency_cm-1": 337, "symmetry": "A″ (∥ b)", "relative_intensity": 25, "raman_active": true, "kinetic_energy": "O 64%, Cr 19%"}, {"frequency_cm-1": 341, "symmetry": "A′ (⊥ b)", "relative_intensity": 44, "raman_active": true, "kinetic_energy": "O 74%, Ti 20%"}, {"frequency_cm-1": 349, "symmetry": "A′ (⊥ b)", "relative_intensity": 100, "raman_active": true, "kinetic_energy": "O 71%, Ti 25%"}, {"frequency_cm-1": 356, "symmetry": "A″ (∥ b)", "relative_intensity": 28, "raman_active": true, "kinetic_energy": "O 71%, Ti 19%"}, {"frequency_cm-1": 363, "symmetry": "A″ (∥ b)", "relative_intensity": 0, "raman_active": true, "kinetic_energy": "O 95%"}, {"frequency_cm-1": 384, "symmetry": "A′ (⊥ b)", "relative_intensity": 1, "raman_active": true, "kinetic_energy": "O 79%, Cr 17%"}, {"frequency_cm-1": 392, "symmetry": "A″ (∥ b)", "relative_intensity": 0, "raman_active": true, "kinetic_energy": "Cr 55%, Ti 36%"}, {"frequency_cm-1": 393, "symmetry": "A′ (⊥ b)", "relative_intensity": 10, "raman_active": true, "kinetic_energy": "Cr 58%, Ti 28%"}, {"frequency_cm-1": 396, "symmetry": "A′ (⊥ b)", "relative_intensity": 20, "raman_active": true, "kinetic_energy": "Cr 52%, Ti 31%, O 16%"}, {"frequency_cm-1": 431, "symmetry": "A″ (∥ b)", "relative_intensity": 0, "raman_active": true, "kinetic_energy": "O 95%"}, {"frequency_cm-1": 441, "symmetry": "A′ (⊥ b)", "relative_intensity": 1, "raman_active": true, "kinetic_energy": "O 97%"}, {"frequency_cm-1": 447, "symmetry": "A′ (⊥ b)", "relative_intensity": 2, "raman_active": true, "kinetic_energy": "O 81%"}, {"frequency_cm-1": 457, "symmetry": "A″ (∥ b)", "relative_intensity": 5, "raman_active": true, "kinetic_energy": "O 47%, Ti 25%, Cr 22%"}, {"frequency_cm-1": 458, "symmetry": "A′ (⊥ b)", "relative_intensity": 0, "raman_active": true, "kinetic_energy": "O 56%, Ti 23%"}, {"frequency_cm-1": 488, "symmetry": "A″ (∥ b)", "relative_intensity": 0, "raman_active": true, "kinetic_energy": "O 93%"}, {"frequency_cm-1": 507, "symmetry": "A″ (∥ b)", "relative_intensity": 0, "raman_active": true, "kinetic_energy": "O 93%", "motion": "stretches Ti–O and Cr–O"}, {"frequency_cm-1": 514, "symmetry": "A′ (⊥ b)", "relative_intensity": 1, "raman_active": true, "kinetic_energy": "O 94%", "motion": "stretches Cr–O and Ti–O"}, {"frequency_cm-1": 528, "symmetry": "A″ (∥ b)", "relative_intensity": 52, "raman_active": true, "kinetic_energy": "O 96%", "motion": "stretches Cr–O and Ti–O"}, {"frequency_cm-1": 532, "symmetry": "A″ (∥ b)", "relative_intensity": 12, "raman_active": true, "kinetic_energy": "O 93%", "motion": "stretches Cr–O"}, {"frequency_cm-1": 539, "symmetry": "A′ (⊥ b)", "relative_intensity": 66, "raman_active": true, "kinetic_energy": "O 97%", "motion": "stretches Cr–O and Ti–O"}, {"frequency_cm-1": 547, "symmetry": "A″ (∥ b)", "relative_intensity": 0, "raman_active": true, "kinetic_energy": "O 68%, Ti 17%"}, {"frequency_cm-1": 550, "symmetry": "A′ (⊥ b)", "relative_intensity": 44, "raman_active": true, "kinetic_energy": "O 98%", "motion": "stretches Cr–O and Ti–O"}, {"frequency_cm-1": 561, "symmetry": "A″ (∥ b)", "relative_intensity": 0, "raman_active": true, "kinetic_energy": "O 98%", "motion": "stretches Cr–O and Ti–O"}, {"frequency_cm-1": 562, "symmetry": "A′ (⊥ b)", "relative_intensity": 2, "raman_active": true, "kinetic_energy": "O 100%", "motion": "stretches Cr–O and Ti–O"}, {"frequency_cm-1": 567, "symmetry": "A′ (⊥ b)", "relative_intensity": 5, "raman_active": true, "kinetic_energy": "O 100%", "motion": "stretches Cr–O and Ti–O"}, {"frequency_cm-1": 701, "symmetry": "A″ (∥ b)", "relative_intensity": 0, "raman_active": true, "kinetic_energy": "O 98%", "motion": "stretches Cr–O and Ti–O"}, {"frequency_cm-1": 745, "symmetry": "A″ (∥ b)", "relative_intensity": 0, "raman_active": true, "kinetic_energy": "O 100%", "motion": "stretches Ti–O and Cr–O"}, {"frequency_cm-1": 766, "symmetry": "A′ (⊥ b)", "relative_intensity": 0, "raman_active": true, "kinetic_energy": "O 100%", "motion": "stretches Ti–O and Cr–O"}]}, "structure": {"cell": {"a": 5.449, "b": 5.483, "c": 9.446, "beta": 125.23}, "sites": [["Ca", "2a", 0, 0.2113, 0], ["La", "2a", 0.4877, 0.2764, 0.5009], ["Cr", "2a", 0.7414, 0.2509, 0.2499], ["Ti", "2a", 0.2432, 0.25, 0.7515], ["O", "2a", 0.0602, 0.0304, 0.2857], ["O", "2a", 0.4128, 0.4658, 0.2102], ["O", "2a", 0.4869, 0.0322, 0.7157], ["O", "2a", 0.5663, 0.2625, 0.9985], ["O", "2a", 0.9279, 0.2328, 0.502], ["O", "2a", 0.9963, 0.4611, 0.7896]], "relaxed_in": "r²SCAN+U (U = 1 eV on Cr and 1.4 eV on Ti)", "starting_structure": "a calculated one from the Materials Project"}, "ground_state": {"method": "r²SCAN+U", "program": "dft", "energy_above_hull_meV_per_atom": 2, "magnetic_order": "antiferromagnetic"}, "notes_on_the_results": {"notes": ["The Born charges, as means over directions and each element's atoms, are 2.48 for Ca, 4.30 for La, 3.64 for Cr, 6.14 for Ti and −2.76 for O. A line's dipole needn't follow from the mean Born charges, since their principal values run from −4.36 to −1.62 for O."]}, "run_times": {"this_property": ["r²SCAN+U finite-difference Γ-point phonons with their ground state (20 atoms, 72 k-points, spin-polarised): 17 min on 16 vCPUs (AMD EPYC).", "r²SCAN+U single point with Berry-phase polarisation, 21 runs (20 atoms, 144 k-points, spin-polarised): 27 to 56 s each on 16 vCPUs, summing to 15 min.", "r²SCAN+U single point with Berry-phase polarisation, 31 runs (20 atoms, 144 k-points, spin-polarised): 76 s to 5.1 min each on 4 vCPUs, summing to 75 min.", "r²SCAN+U single point with Berry-phase polarisation, 9 runs (20 atoms, 144 k-points, spin-polarised): 5 s each on one H100 GPU, summing to 43 s.", "HSE06 single point (20 atoms, 24 k-points, spin-polarised): 58 s on 16 vCPUs (AMD EPYC).", "HSE06 DFPT permittivity and Born charges with their ground state (20 atoms, 24 k-points, further k-points of its own for the field's response, spin-polarised): 7.4 min on 32 vCPUs (AMD EPYC).", "Together these used 18 vCPU-hours and 43 s of an H100."]}}